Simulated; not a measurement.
{"formula": "ZrP2Se6", "space_group": "R3", "property": "phonon spectrum", "method": {"name": "harmonic phonons by finite displacements in r²SCAN+rVV10", "program": "The DFT code for the forces and phonopy 4.13 for the dynamical matrices, with our own scripts for the force constants, their interpolation and the sums", "known_error": "In our tests of r²SCAN on insulators without moments, the highest optical frequency at Γ, without any longitudinal shift, was typically 1.3% from the measured one (91 crystals) and the entropy at 298 K 1.2% (62), with nine in ten within about 6 and 4%, but one soft polar mode was 30% too low. Those tests had phonopy's usual interpolation, and not this one, which hasn't been tested against measurement. It's least sure for the softest sound waves, which it can make too stiff or too soft, and so for the displacements, above all in layers, chains or molecules."}, "notes": ["The force constants are from frozen waves at 4 distinct wavevectors, on a superlattice that is at least 12 Å across. One further wave was calculated apart, and the interpolation doesn't use it.", "The LO–TO splitting is from Born charges and ε∞ found by perturbation theory with r²SCAN.", "The sums over the modes are given whether or not the crystal survives to each temperature, and leave out anharmonicity and thermal expansion.", "An instability between the calculated wavevectors could be missed, as could a weak one to a uniform strain.", "The Debye temperature is that of a Debye spectrum with the same mean frequency, and can lie far from the usual one, which rests on the sound waves.", "Wavevectors q are in the reciprocal axes of the conventional cell.", "The remaining notes are on the crystal's structure and ground state.", "The gap in r²SCAN+rVV10 is typically 20 to 30% too narrow, by our tests."], "caution": "Some of these results are doubtful; see the notes after them.", "values": {"has_imaginary_modes": false, "highest_frequency_cm-1": 500, "optical_frequencies_at_gamma_cm-1": [62, 65, 65, 76, 98, 98, 118, 118, 136, 144, 144, 166, 166, 169, 205, 205, 223, 241, 315, 435, 435, 439, 439, 498], "frequencies_at_zone_boundary_cm-1": {"q = (0, 0, 3/2)": [23, 23, 41, 59, 65, 65, 75, 94, 94, 118, 118, 134, 145, 145, 166, 167, 167, 205, 205, 224, 246, 318, 436, 436, 439, 439, 500], "q = (0, 1/2, 1)": [33, 44, 58, 65, 74, 80, 86, 96, 99, 102, 105, 123, 140, 145, 161, 178, 179, 208, 209, 220, 229, 311, 441, 444, 445, 458, 498], "q = (1/2, 0, 1/2)": [34, 44, 57, 63, 76, 76, 86, 95, 100, 104, 108, 124, 142, 144, 162, 178, 178, 208, 209, 219, 231, 311, 439, 442, 448, 462, 498]}, "dispersion_cm-1": {"(ζ, 0, 0)": {"ζ = 0": [0, 0, 0, 62, 65, 65, 76, 98, 100, 118, 120, 136, 144, 144, 165, 165, 169, 205, 223, 230, 241, 315, 435, 438, 439, 458, 498], "ζ = 3/4*": [34, 38, 54, 60, 71, 72, 74, 90, 96, 115, 117, 127, 142, 144, 163, 172, 173, 207, 215, 224, 235, 312, 438, 441, 443, 453, 499], "ζ = 3/2": [33, 44, 58, 65, 74, 80, 86, 96, 99, 102, 105, 123, 140, 145, 161, 178, 179, 208, 209, 220, 229, 311, 441, 444, 445, 458, 498]}, "(ζ, ζ, 0)": {"ζ = 0": [0, 0, 0, 62, 65, 65, 76, 98, 100, 118, 120, 136, 144, 144, 165, 165, 169, 205, 223, 230, 241, 315, 435, 438, 439, 458, 498], "ζ = 1/3*": [46, 53, 60, 65, 71, 79, 82, 91, 95, 110, 112, 116, 142, 144, 160, 181, 183, 210, 210, 214, 227, 311, 443, 446, 450, 453, 498], "ζ = 1/2": [33, 44, 58, 65, 74, 80, 86, 96, 99, 102, 105, 123, 140, 145, 161, 178, 179, 208, 209, 220, 229, 311, 441, 444, 445, 458, 498]}, "(0, 0, ζ)": {"ζ = 0": [0, 0, 0, 62, 65, 65, 76, 98, 98, 118, 118, 137, 144, 144, 165, 165, 169, 205, 205, 223, 246, 319, 435, 435, 439, 439, 498], "ζ = 3/4*": [17, 18, 29, 60, 65, 66, 76, 95, 96, 118, 118, 136, 144, 144, 165, 167, 168, 204, 205, 223, 246, 318, 435, 435, 438, 440, 499], "ζ = 3/2": [23, 23, 41, 59, 65, 65, 75, 94, 94, 118, 118, 134, 145, 145, 166, 167, 167, 205, 205, 224, 246, 318, 436, 436, 439, 439, 500]}}, "density_of_states": {"bin_width_cm-1": 25, "percent_of_modes": [1, 7, 13, 12, 10, 9, 7, 4, 10, 4, 0, 0, 4, 0, 0, 0, 0, 12, 3, 4]}, "mean_frequency_cm-1": 193, "mean_frequency_by_element_cm-1": {"Zr": 165, "P": 377, "Se": 137}, "debye_temperature_of_the_mean_frequency_K": 371, "widest_gap_cm-1": 116, "branch_groups": [{"branches": 14, "range_cm-1": [0, 145], "kinetic_energy_percent": {"Se": 84}}, {"branches": 3, "range_cm-1": [160, 184], "kinetic_energy_percent": {"Se": 94}}, {"branches": 4, "range_cm-1": [204, 246], "kinetic_energy_percent": {"Se": 59, "Zr": 40}}, {"branches": 1, "range_cm-1": [311, 319], "kinetic_energy_percent": {"P": 59, "Se": 36}}, {"branches": 4, "range_cm-1": [435, 462], "kinetic_energy_percent": {"P": 82, "Se": 17}}, {"branches": 1, "range_cm-1": [498, 500], "kinetic_energy_percent": {"P": 97}}], "zero_point_energy_meV_per_atom": 36.0, "vibrational_free_energy_meV_per_atom": {"50 K": 35, "100 K": 30, "200 K": 9, "298 K": -22, "600 K": -159, "1000 K": -399}, "vibrational_entropy_J_per_K_mol_atoms": {"50 K": 5.3, "100 K": 13.5, "200 K": 26.0, "298 K": 34.7, "600 K": 51.2, "1000 K": 63.7}, "isochoric_heat_capacity_J_per_K_mol_atoms": {"50 K": 8.6, "100 K": 15.1, "200 K": 20.6, "298 K": 22.6, "600 K": 24.3, "1000 K": 24.7}, "isochoric_specific_heat_at_298_K_J_per_g_K": 0.324, "mean_on_site_force_constant_N_per_m": {"Zr": 180, "P": 295, "Se": 123}, "rms_displacement_along_one_axis_at_298_K_Å": {"Zr": 0.11, "P": 0.105, "Se": 0.124}, "rms_displacement_along_one_axis_at_0_K_Å": {"Zr": 0.041, "P": 0.047, "Se": 0.048}, "rms_displacement_by_axis_at_298_K_Å": {"Zr": {"c": 0.127, "perpendicular to c": 0.1}, "P": {"c": 0.11, "perpendicular to c": 0.103}, "Se": {"c": 0.13, "perpendicular to c": 0.121}}}, "structure": {"cell": {"a": 6.484, "c": 20.136}, "sites": [["Zr", "3a", 0, 0, 0], ["P", "3a", 0, 0, 0.2771], ["P", "3a", 0, 0, 0.387], ["Se", "9b", 0.0028, 0.3598, 0.752], ["Se", "9b", 0.0066, 0.6397, 0.5794]], "relaxed_in": "r²SCAN+rVV10", "starting_structure": "a calculated one from the Alexandria database"}, "ground_state": {"method": "r²SCAN+rVV10", "program": "dft", "energy_above_hull_meV_per_atom": 0, "magnetic_order": "none"}, "notes_on_the_results": {"notes": ["For the interpolation, each force constant, apart from the dipoles' part, which is summed by Ewald's method, is shared among its pair's periodic images, with weights that fall as the seventh power of their distance, and the shares are then adjusted to meet Born and Huang's conditions of rotational invariance and zero stress. That leaves the modes at the superlattice's own wavevectors as they were calculated.", "Calculated apart, the lowest mode is 11 cm⁻¹ at q = (1/8, 0, 1/8), where the interpolation gives 13.", "The optical frequencies at Γ are without the shift of the longitudinal modes, which takes none above the highest.", "The zone's boundary is listed only where a wave doubles the cell. The softest mode there has 74% of its kinetic energy on Se, 16% on Zr and 10% on P, and moves the atoms mostly perpendicular to c.", "The displacements are rough, since they rest on long waves that slide layers, chains or molecules past one another.", "The dispersion's lines are in the reciprocal axes of the conventional cell, and run from Γ up to the wave that doubles the primitive cell. A point with * is interpolated, which is least sure for the lowest branches, and can make a real mode imaginary, or an imaginary one real. At ζ = 0 the longitudinal modes have their shift for that direction."]}, "run_times": {"this_property": ["r²SCAN+rVV10 single point, 2 runs (9 atoms): 20 s (128 k-points) and 63 s (160 k-points) on 4 vCPUs (AMD EPYC).", "r²SCAN+rVV10 single point, 108 runs: from 12 s (9 atoms, 128 k-points) to 1.8 min (72 atoms, 20 k-points) on 16 vCPUs (AMD EPYC), summing to 68 min.", "r²SCAN DFPT permittivity and Born charges with their ground state (9 atoms, 81 k-points, further k-points of its own for the field's response): 52 s on 4 vCPUs (Intel Xeon Platinum 8259CL).", "phonopy, phonon spectrum and thermal properties from given force constants (9 atoms): 3 s on 4 vCPUs (AMD EPYC).", "phonopy, phonon spectrum and thermal properties from given force constants (9 atoms): 25 s on 1 vCPU (Intel Xeon).", "phonopy, phonon density of states from given force constants (9 atoms): 10 s on 1 vCPU (Intel Xeon).", "phonopy, phonon dispersion from given force constants (9 atoms): 1 s on 1 vCPU (Intel Xeon).", "Together these used 18 vCPU-hours."]}}